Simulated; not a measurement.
{"formula": "Rh4Sn3Ge", "space_group": "Pm", "property": "plasma frequency and Fermi velocity", "method": {"name": "r²SCAN", "program": "The DFT code and BoltzTraP2 26.3.1", "known_error": "In our tests on 28 metals, its plasma frequencies missed the measured ones by 13% in the median and were mostly too high, most of all in the magnets Fe and FeSn, at 1.7 and 2.6 times the measured."}, "notes": ["BoltzTraP2 interpolated the bands from 999 irreducible k-points. The sums over the Fermi surface are at 300 K, without spin–orbit coupling. The plasma frequency is Drude's, unscreened. All electrons are taken to have one mean free path λ, which isn't calculated. Correlations that make electrons heavier are left out."], "structure": {"cell": {"a": 5.788, "b": 3.796, "c": 6.531, "beta": 90.19}, "sites": [["Rh", "1a", 0, 0, 0], ["Rh", "1a", 0.4799, 0, 0.9413], ["Rh", "1b", 0.0094, 0.5, 0.4647], ["Rh", "1b", 0.4924, 0.5, 0.5366], ["Sn", "1a", 0.2896, 0, 0.3161], ["Sn", "1a", 0.7851, 0, 0.6464], ["Sn", "1b", 0.7094, 0.5, 0.1533], ["Ge", "1b", 0.2097, 0.5, 0.8239]], "relaxed_in": "r²SCAN", "starting_structure": "a calculated one from the Open Quantum Materials Database"}, "values": {"plasma_frequency_eV": 4.89, "rms_fermi_velocity_1e5_m_per_s": 6.51, "resistivity_times_mean_free_path_1e-16_ohm_m2": 14.2, "lowest_plasma_frequency_eV": 2.72, "highest_plasma_frequency_eV": 6.12, "resistivity_times_mean_free_path_along_best_axis_1e-16_ohm_m2": 9.12, "resistivity_times_mean_free_path_along_worst_axis_1e-16_ohm_m2": 40.7}, "ground_state": {"method": "r²SCAN", "program": "dft", "energy_above_hull_meV_per_atom": 40, "magnetic_order": "none"}, "notes_on_the_results": {"notes": ["The plasma frequency is 6.12 eV along b, 5.20 along c and 2.72 along a, with a root mean square of 4.89. On their own k-mesh, these sums have 0.39 states per eV and atom at the Fermi level.", "The resistivity times λ is 9.12 × 10⁻¹⁶ Ω m² along b, 12.9 along c and 40.7 along a, with a harmonic mean of 14.2."]}, "run_times": {"this_property": ["r²SCAN single point with band energies, 5 runs (8 atoms, 320 k-points): from 14 s (bands at 147 k-points) to 28 s (bands at 999 k-points) on 16 vCPUs (AMD EPYC), summing to 99 s.", "BoltzTraP2, band interpolation and Boltzmann transport, 3 runs (8 atoms, 4 bands): from 5 s (147 irreducible k-points) to 9 s (999 irreducible k-points) on 4 vCPUs (AMD EPYC), summing to 19 s.", "Together these used 28 vCPU-minutes."]}}